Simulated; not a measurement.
{"formula": "Ba4Sb2F", "space_group": "I4/mmm", "property": "plasma frequency and Fermi velocity", "method": {"name": "r²SCAN+rVV10", "program": "The DFT code and BoltzTraP2 26.3.1", "known_error": "In our tests on 28 metals, its plasma frequencies missed the measured ones by 13% in the median and were mostly too high, most of all in the magnets Fe and FeSn, at 1.7 and 2.6 times the measured."}, "notes": ["BoltzTraP2 interpolated the bands from 212 irreducible k-points. The sums over the Fermi surface are at 300 K, without spin–orbit coupling. The plasma frequency is Drude's, unscreened. All electrons are taken to have one mean free path λ, which isn't calculated. Correlations that make electrons heavier are left out."], "structure": {"cell": {"a": 5.226, "c": 18.675}, "sites": [["Ba", "4c", 0, 0.5, 0], ["Ba", "4e", 0, 0, 0.1817], ["Sb", "4e", 0, 0, 0.3665], ["F", "2a", 0, 0, 0]], "relaxed_in": "r²SCAN+rVV10", "starting_structure": "a calculated one from the Alexandria database"}, "values": {"plasma_frequency_eV": 2.18, "rms_fermi_velocity_1e5_m_per_s": 3.06, "resistivity_times_mean_free_path_1e-16_ohm_m2": 36.6, "lowest_plasma_frequency_eV": 1.62, "highest_plasma_frequency_eV": 2.41, "resistivity_times_mean_free_path_along_best_axis_1e-16_ohm_m2": 31.5, "resistivity_times_mean_free_path_along_worst_axis_1e-16_ohm_m2": 53.7}, "ground_state": {"method": "r²SCAN+rVV10", "program": "dft", "energy_above_hull_meV_per_atom": 75, "magnetic_order": "none"}, "notes_on_the_results": {"notes": ["The plasma frequency is 2.41 eV in the ab plane and 1.62 along c, with a root mean square of 2.18. On their own k-mesh, these sums have 0.71 states per eV and atom at the Fermi level.", "The resistivity times λ is 31.5 × 10⁻¹⁶ Ω m² in the ab plane and 53.7 along c, with a harmonic mean of 36.6."]}, "run_times": {"this_property": ["r²SCAN+rVV10 single point with band energies (7 atoms, 243 k-points, bands at 46 k-points): 10 s on 4 vCPUs (AMD EPYC).", "r²SCAN+rVV10 single point with band energies, 4 runs (7 atoms, 243 k-points): from 9 s (bands at 87 k-points) to 27 s (bands at 212 k-points) on 16 vCPUs, summing to 59 s.", "BoltzTraP2, band interpolation and Boltzmann transport, 3 runs (7 atoms): from 2 s (4 bands, 46 irreducible k-points) to 2 s (5 bands, 212 irreducible k-points) on 4 vCPUs (AMD EPYC), summing to 6 s.", "Together these used 17 vCPU-minutes."]}}